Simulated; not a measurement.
{"formula": "Cs3HgF6", "space_group": "P2_1/c", "property": "orbital make-up of the electronic states", "method": {"name": "r²SCAN, with Löwdin's projections of the states", "program": "our DFT code", "known_error": "In our tests on 61 crystals, our DFT code and VASP agreed within 0.05 eV on a centre and 1 point on a share nine times in ten, but another choice of orbitals often changes a share by 10 to 60% of itself, and typically moves a centre by 0.1 eV, or by 0.3 for an early metal's d and 0.7 for a metal's p."}, "notes": ["Our DFT code projects the states on free atoms' orbitals, made orthogonal by Löwdin's method, and our own script averages over energy, so counts and shares are approximate.", "A shell's centre is the mean energy of the middle 80% of its filled states, over all its element's atoms, and its marks are the means around their 10% and 90% points. Its count includes its share of the bonds, so a formally empty shell has one too.", "What a shell has below the lowest energy that is counted, as in the 2s bands of N, O and F, is left out, so its count can be short.", "Energies are from the valence-band top, and states are counted down to −12 eV, or −17 for Cs 5p and Hg 5d. A shell may have gaps between its marks, so its centre is a mean and needn't be a level. Weight in a distant band can pull a mark far out, and the centre too.", "The shares of the highest filled and the lowest empty state are means over any states that are degenerate with them. Those within 0.3 eV can differ, since a flatter band nearby can outweigh that state.", "The rest of the states lies in shells that aren't named, such as most elements' outer s, or in no orbital, as between the atoms. Most metals' empty p shells aren't projected on, so their neighbours' counts and shares take in part of that weight.", "The empty d shell of Cs isn't projected on, so the other atoms' shares take in part of that weight.", "These states are calculated without spin–orbit coupling, which would split Cs 5p and Hg 5d.", "The remaining notes are on the crystal's structure and ground state.", "r²SCAN can choose the wrong magnetic order, or give one to a crystal that really has none."], "caution": "The crystal's structure or ground state is in some doubt; see the notes after the results.", "structure": {"cell": {"a": 6.963, "b": 7.061, "c": 11.722, "beta": 125.43}, "sites": [["Cs", "2a", 0, 0, 0], ["Cs", "4e", 0.2694, 0.0318, 0.7517], ["Hg", "2d", 0.5, 0, 0.5], ["F", "4e", 0.2027, 0.0469, 0.2959], ["F", "4e", 0.3026, 0.6906, 0.0339], ["F", "4e", 0.3759, 0.2501, 0.0756]], "relaxed_in": "r²SCAN", "starting_structure": "a calculated one from the Alexandria database"}, "values": {"filled_shells": {"Cs 5p": {"electrons_per_atom": 5.9, "centre_eV": -5.9, "lower_mark_eV": -6.4, "upper_mark_eV": -4.9}, "Hg 5d": {"electrons_per_atom": 9.5, "centre_eV": -5.11, "lower_mark_eV": -6.5, "upper_mark_eV": -1.6}, "F 2p": {"electrons_per_atom": 5.7, "centre_eV": -2.14, "lower_mark_eV": -4.8, "upper_mark_eV": -0.8}}, "shares_within_0.3_eV_of_the_valence_band_top_percent": {"F 2p": 76, "Hg 5d": 20, "the rest": 4}, "shares_within_0.3_eV_of_the_conduction_band_bottom_percent": {"F 2p": 63, "Hg 5d": 34, "the rest": 3}, "shares_of_the_highest_filled_state_percent": {"F 2p": 76, "Hg 5d": 19, "the rest": 4}, "shares_of_the_lowest_empty_state_percent": {"F 2p": 63, "Hg 5d": 34, "the rest": 3}}, "ground_state": {"method": "r²SCAN", "program": "our DFT code", "energy_above_hull_meV_per_atom": 14, "magnetic_order": "antiferromagnetic"}, "notes_on_the_results": {"notes": ["The highest energy at which Cs 5p holds most of the states is −5.40 eV, with no empty range between that and the next filled states.", "The remaining notes are on the crystal's structure and ground state.", "The ground state's band edges weren't searched for again with spin–orbit coupling, so its gap with that may be too wide.", "In r²SCAN, a gap as narrow as this crystal's is often half the real one, or less."]}, "run_times": {"this_property": ["Our DFT code, r²SCAN single point with density of states (40 atoms, 36 k-points, 200-point k-mesh for the density of states, spin-polarised): 3.6 min on 16 vCPUs (Intel Xeon)."]}}